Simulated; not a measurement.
{"formula": "Hf2TiPd4Sb4", "space_group": "I-42m", "property": "second-order optical susceptibility", "method": {"name": "r²SCAN perturbation theory to third order, for the electrons at low frequency with the ions held", "program": "The DFT code, with our own scripts for the figures over directions", "known_error": "In our tests on CdTe, ZnGeP₂, GaAs and ZnO, whose gaps in r²SCAN are under 1.5 eV, the largest entries were 1.2, 1.2, 1.35 and 3.2 times those measured with infrared light (ZnO's by Zu et al., arXiv:2304.14532), and a smaller entry was far rougher."}, "notes": ["The response has local fields but no excitons, and keeps r²SCAN's own gap, which is about 0.7 eV on its k-mesh, though a mesh can miss the band edges.", "d is half of χ⁽²⁾, in Voigt's notation with x, y and z along a, b and c. Symmetry, and Kleinman's at low frequency, gives the entries that aren't listed, and all change sign in the inverted crystal.", "A powder's d is Kurtz and Perry's root mean square over orientations, which ignores phase matching. The largest d is a size, without its sign.", "A direction in square brackets is a lattice vector's.", "The values leave out spin–orbit coupling."], "caution": "The crystal's structure or ground state is in some doubt; see the notes after the results.", "values": {"powder_d_pm_per_V": 118, "largest_d_with_pump_and_harmonic_polarised_alike_pm_per_V": 162, "light_polarised_for_that_d": "along [221]", "d_pm_per_V": {"d14": -140}, "refractive_indices_for_light_polarised": {"across c": 4.282, "along c": 4.183}, "miller_ratio_pm_per_V": 0.024}, "structure": {"cell": {"a": 6.278, "c": 12.354}, "sites": [["Hf", "4d", 0, 0.5, 0.25], ["Ti", "2a", 0, 0, 0], ["Pd", "8i", 0.2343, 0.2343, 0.1268], ["Sb", "4c", 0, 0.5, 0], ["Sb", "4e", 0, 0, 0.2635]], "relaxed_in": "r²SCAN", "starting_structure": "a calculated one from the Open Quantum Materials Database"}, "ground_state": {"method": "r²SCAN", "program": "dft", "energy_above_hull_meV_per_atom": 4, "magnetic_order": "none"}, "notes_on_the_results": {"notes": ["Miller's ratio is the powder's d over the cube of the mean linear susceptibility. The run bounds its own numerical error at 0.20 pm/V in an entry of d.", "The remaining notes are on the crystal's structure and ground state.", "Without spin–orbit coupling, a narrow gap in r²SCAN of a compound of Sb, Te, Hg or Tl can be too wide as well as too narrow."]}, "run_times": {"this_property": ["r²SCAN DFPT Raman tensors and χ⁽²⁾ with their ground state (11 atoms, 4×4×4 k-mesh, 6×6×6 k-mesh for the density and further k-points of its own for the field's response): 8.3 min on 16 vCPUs (Intel Xeon)."]}}